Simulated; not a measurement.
{"formula": "Y5Ir4Si14", "space_group": "P2_1/c", "property": "Mössbauer parameters", "of": {"nucleus": "193Ir"}, "method": {"name": "r²SCAN", "program": "dft", "known_error": "These runs use's own PAW data, which differ from the ground state's."}, "notes": ["Spin–orbit coupling is left out, which can move the gradients at and beside Ir. In our tests it moved some heavy elements' by next to nothing, and Bi's in Bi₂Se₃ by over half.", "The line was fitted to shifts from −2.26 to +0.26 mm/s, so one outside that range may be further off."], "caution": "Some of these results are doubtful; see the notes after them.", "values": {"sites": {"Ir1": {"isomer_shift_mm_per_s": 0.33, "quadrupole_splitting_mm_per_s": -0.52, "Vzz_1e21_V_per_m2": -3.15, "asymmetry": 0.64, "Vzz_axis": "at 21° to its shortest bond (to Si)"}, "Ir2": {"isomer_shift_mm_per_s": 0.23, "quadrupole_splitting_mm_per_s": -1.27, "Vzz_1e21_V_per_m2": -7.73, "asymmetry": 0.65, "Vzz_axis": "towards a neighbouring Si"}}, "mean_isomer_shift_mm_per_s": 0.28}, "structure": {"cell": {"a": 12.699, "b": 8.013, "c": 7.932, "beta": 98.79}, "sites": [["Y", "2a", 0, 0, 0], ["Y", "4e", 0.369, 0.2503, 0.3408], ["Y", "4e", 0.3693, 0.7488, 0.8434], ["Ir", "4e", 0.0002, 0.6276, 0.8709], ["Ir", "4e", 0.2485, 0.5003, 0.5608], ["Si", "4e", -0.0011, 0.166, 0.3343], ["Si", "4e", 0.1817, 0.2169, 0.5494], ["Si", "4e", 0.182, 0.7165, 0.0404], ["Si", "4e", 0.1825, 0.0044, 0.7601], ["Si", "4e", 0.1823, 0.5041, 0.8291], ["Si", "4e", 0.4441, 0.4992, 0.6105], ["Si", "4e", 0.4442, 0.0002, 0.6132]], "relaxed_in": "r²SCAN", "starting_structure": "a guess, made by putting other elements into another crystal's structure, and relaxing or resizing it with learned potentials"}, "ground_state": {"method": "r²SCAN", "program": "dft", "energy_above_hull_meV_per_atom": 0, "magnetic_order": "none"}, "notes_on_the_results": {"notes": ["The parameters are for atoms at rest. Velocities are for the γ ray of 73 keV. The splitting has the sign of eQVzz, for the ground level's tabulated quadrupole moment Q of +751 mb (Stone, IAEA, INDC(NDS)-0833, 2021). A site's number counts its element's sites in the structure's order.", "At Ir1, a coarser mesh of k-points changes the quadrupole splitting by 0.03 mm/s.", "By Löwdin's projections in the DFT code, Ir1's d orbitals hold 8.09 electrons, and dxy + dx²−y² − (dxz + dyz)/2 − dz² is +0.01, with z along the axis of Vzz; Ir2's d orbitals hold 8.09 electrons, and dxy + dx²−y² − (dxz + dyz)/2 − dz² is −0.14, with z along the axis of Vzz. These counts move charge from anions to cations, so they compare only between sites with like neighbours, and to about 0.03 electron. A positive imbalance makes Vzz more positive, but uneven p orbitals, which aren't counted, often outweigh it.", "The isomer shift is against Ir metal, from the density at the nucleus by a straight line that is fitted to the measured shifts of 7 sites. So few sites make the known error itself unsure, and five of them are complex ions, which we calculated in salts of our own choice."]}, "run_times": {"this_property": ["r²SCAN single point with electric field gradients (46 atoms, 140 k-points): 48 s on 16 vCPUs (Intel Xeon).", "r²SCAN single point with electric field gradients on a coarser k-mesh as a check (46 atoms, 72 k-points): 3.5 min on 4 vCPUs (Intel Xeon).", "r²SCAN single point (46 atoms, 120 k-points): 2.0 min on 16 vCPUs (Intel Xeon).", "Together these used 59 vCPU-minutes."]}}